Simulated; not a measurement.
{"step": "Hf(NH)F* → Hf(NH)* + F*", "face": "HfN(100)", "about": "Part of a network of reactions for the thermal atomic layer deposition of HfN on itself. The slab was cut from the crystal at rev-vdW-DF2's lattice (a = 4.529 Å), and is 6.9 Å thick, with its lowest 50% of atoms held and Hf and N outermost. In rev-vdW-DF2 it had the lowest surface energy of 6 endings with the film's own formula, of 6 low-index faces that aren't polar, each in its smallest cell. In rev-vdW-DF2's tests of this slab with Cl, CO and an adatom, a finer k-mesh than the energies' moved an energy of adsorption by up to 0.02 eV (1.1%), a wider cell (where the site was the same) by 0.01 eV (0.6%), and more held layers by 0.07 eV (3.0%), where the percentages are of those energies' mean size. Its low work function can bring the program's warning of density in the vacuum, but 7.5 Å more vacuum moved the energies of NH₃, NH₂ and Br by at most 0.001 eV (0.1% of their binding). Vibrations are taken on a rigid slab, so by the reduced mass the stretch of a bond to one of its N, other than H's, can be a quarter or more too low.", "method": "Plane-wave PAW DFT in our DFT code. rev-vdW-DF2 made the structures and vibrations, from starts that learned potentials proposed, and r²SCAN+rVV10, optB88-vdW and RPBE are single points on those structures. optB88-vdW is close kin to rev-vdW-DF2, so their agreement shows little, and RPBE has no dispersion, so it binds large fragments too weakly. A star marks what is adsorbed. Each fragment is alone in its cell on a clean face, where a film that grows is crowded and rough. Energies are electronic, with no zero-point energy unless they say so. The slab is Hf40N40, with its lowest 40 atoms held, in a cell of 1.03 nm² by 22.5 Å, with a dipole correction. Its k-mesh is 2×2 shifted for structures and 3×3 for energies, which are extrapolated from a Gaussian smearing of 0.2 eV. Each energy had a search for lower electronic states. rev-vdW-DF2's also tested for a magnet, and the other methods have spin only where it found one. Wavenumbers are with the slab held still, so by the reduced mass the stretch of a bond to one of its atoms is too low, by up to about half where that atom is much the lighter. Reactants and products are each at their lowest found, and apart, from runs that aren't among those timed here. Atoms count as bonded within 1.22 times the sum of their covalent radii plus 0.1 Å, and hollows of different stacking aren't told apart.", "search": "The learned potential PET-MAD began 18 scans and 40 guesses with the bonds half made, and refined the lowest, which it also tried at 24 other places. Another learned potential climbed from 32 copies of the lowest tops. DFT tried 2 of the lowest paths, and a lower one may exist. Moves between sites and conformers are taken to be faster than the step. One calculator jumped between all these structures, which is the likely cause of any warning on its trajectory's energy.", "known_errors": ["Against 15 barriers of small molecules on Ru, Rh, Ir and NiAl, derived from measurements (three are those of functionals that match molecular beams, one of them RPBE), the mean absolute error was 0.41 eV (46% of the mean size) in rev-vdW-DF2, 0.50 (55%) in r²SCAN+rVV10, 0.35 (39%) in optB88-vdW and 0.16 (18%) in RPBE. On average rev-vdW-DF2 put the 7 from the gas 0.56 eV (77%) too low, the 5 splittings on the surface 0.29 eV (31%) too low and the 3 recombinations 0.28 eV (22%) too high. In rev-vdW-DF2, 29 differences between them of over 0.2 eV (0.87 on average) were 58% off, and 86% had the right sign. So rev-vdW-DF2 missed our pass mark (0.2 eV and 25%, with differences under 50% off and 85% right in sign). RPBE met it. Trends between faces are barely tested. No measured case had a halogen, a precursor or a large ligand, or was on Mo or a silicide.", "In all 26 whole reactions that were checked against tabulated enthalpies (of metal halides, carbonyls and RuO₄), all four methods put the way from the gaseous precursor to the film too far uphill, by a mean 1.6 to 1.9 eV a molecule (47% to 57% of the mean size). Their spread doesn't show this error, and how it's shared among the steps is unknown.", "A random 162 steps were searched again on PET-MAD alone, about three times as hard and from another seed. In rev-vdW-DF2 its top was over 0.1 eV lower (about 14% of a typical barrier) in 24, and that much higher in 11. Only 10 of the lower ones were converged saddles that lead to the products, and those were at most 0.5 eV lower.", "As a test of the program alone, VASP made r²SCAN+rVV10 single points on the same structures for 1099 steps of smaller fragments without spin. Its barriers differed from our DFT code's by a mean 0.004 eV (0.6% of their mean size), and by at most 0.03."], "outcome": "The top is a saddle that was converged on DFT's forces, with a negative curvature along its mode. DFT relaxations from its two sides gave the structures before and after it. Those could stop at 0.05 eV/Å, so either may be a shelf and no true minimum.", "top_above_the_reactants_eV": {"rev-vdW-DF2": 1.44, "r²SCAN+rVV10": 1.53, "optB88-vdW": 1.42, "RPBE": 1.43, "range": "0.11 eV, 8% of their mean size (0.11 eV without RPBE)"}, "reaction_energy_eV": {"rev-vdW-DF2": 0.81, "r²SCAN+rVV10": 0.86, "optB88-vdW": 0.78, "RPBE": 0.67, "range": "0.19 eV, 24% of their mean size (0.08 eV without RPBE)", "signs": "agree"}, "rates": {"about": "By transition-state theory, at kT/h over the highest in free energy of the top and the two sides, with no tunnelling, diffusion or count of equivalent paths. Where two fragments meet, a constant is per site, and is to be multiplied by both coverages. The adsorbate's atoms vibrate harmonically on a rigid slab, with imaginary modes and those under 50 cm⁻¹ raised to that, which understates the entropy of what is loosely bound.", "°C": [200, 300, 400], "forward": {"rev-vdW-DF2_zero_point_change_to_the_top_eV": -0.03, "rev-vdW-DF2_prefactor_over_the_top_at_300_°C_per_s": "7.0e+12", "log10_rate_constant_per_s": {"rev-vdW-DF2": [-2.2, 0.4, 2.3], "r²SCAN+rVV10": [-3.2, -0.4, 1.6], "optB88-vdW": [-2.0, 0.7, 2.5], "RPBE": [-2.1, 0.5, 2.4], "range": [1.2, 1.1, 0.9], "range_without_RPBE": [1.2, 1.1, 0.9]}}, "backward": {"rev-vdW-DF2_zero_point_change_to_the_top_eV": 0.0, "rev-vdW-DF2_prefactor_over_the_top_at_300_°C_per_s": "1.7e+12", "log10_rate_constant_per_s": {"rev-vdW-DF2": [5.5, 6.7, 7.5], "r²SCAN+rVV10": [5.1, 6.4, 7.2], "optB88-vdW": [5.5, 6.7, 7.5], "RPBE": [4.1, 5.5, 6.5], "range": [1.4, 1.2, 1.0], "range_without_RPBE": [0.4, 0.3, 0.3]}}}, "in_rev-vdW-DF2": {"apart": {"Hf(NH)F*": "Hf to 4 Hf and 1 N; F to 1 Hf; N to 1 Hf", "Hf(NH)*": "Hf to 4 Hf and 1 N; N to 1 Hf", "F*": "F to 1 Hf"}, "along_the_path": {"before": {"eV_against_the_top_on_the_structures_mesh": -1.44, "parting_Hf1–F2_Å": 2.12, "bonded": "Hf to 4 Hf and 1 N; F to 1 Hf; N to 1 Hf"}, "top": {"eV_against_the_top_on_the_structures_mesh": 0.0, "parting_Hf1–F2_Å": 3.52, "bonded": "Hf to 4 Hf and 1 N; F to 2 Hf; N to 1 Hf"}, "after": {"eV_against_the_top_on_the_structures_mesh": -0.62, "parting_Hf1–F2_Å": 5.0, "bonded": "Hf to 4 Hf and 1 N; F to 1 Hf; N to 1 Hf"}}, "at_the_top": {"bonds_to_the_slab_Å": {"Hf1–N(s)": [2.1], "Hf1–Hf(s)": [3.06, 3.12, 3.19, 3.22], "F2–Hf(s)": [2.22, 2.4], "N3–Hf(s)": [2.12]}, "own_bonds_Å": {"Hf1–N3": 1.96, "N3–H4": 1.02}, "bader_charge_e": -0.97, "bader_charges_e": {"Hf1": 0.94, "F2": -0.81, "N3": -1.46, "H4": 0.35}, "work_function_eV": {"clean": 2.87, "with_it": 3.1}, "d_band_centre_of_the_bonded_atoms_when_clean_eV": 1.44, "largest_move_of_a_slab_atom_Å": 0.24, "wavenumbers_cm-1": "105i 62 84 151 167 233 267 328 438 540 644 3410", "structure_Å": "Hf1 0.00 0.00 2.12; F2 0.65 3.44 1.74; N3 -0.79 -1.79 2.18; H4 -1.01 -2.38 2.98; Hf(s) 2.18 -0.99 -0.03; Hf(s) -0.93 -2.09 0.08; Hf(s) 1.12 2.12 0.01; Hf(s) -1.99 1.05 -0.05; N(s) 0.09 0.01 0.02; Hf(s) 0.13 4.99 -0.03"}}, "run_times": ["a search for a fragment's poses with the learned potential PET-MAD (84 atoms): 709 s on 16 vCPUs (Intel Xeon).", "a search for a step's saddles with the learned potential PET-MAD (84 atoms): 1,137 s on 16 vCPUs (AMD EPYC).", "rev-vdW-DF2 search for a saddle and its ends in our DFT code, with the learned potential PET-MAD choosing the steps (84 atoms): 1,540 s on 16 vCPUs (Intel Xeon).", "rev-vdW-DF2 relaxation of a slab in our DFT code (80 atoms): 41 s on 16 vCPUs (AMD EPYC).", "rev-vdW-DF2 single point on a slab in our DFT code, with a search for lower electronic states, 3 runs (80 to 84 atoms): 29 to 457 s each on 16 vCPUs (AMD EPYC).", "r²SCAN+rVV10 single point on a slab in our DFT code, with a search for lower electronic states, 2 runs (80 to 84 atoms): 180 to 399 s each on 16 vCPUs (AMD EPYC, Intel Xeon).", "optB88-vdW single point on a slab in our DFT code, with a search for lower electronic states, 2 runs (80 to 84 atoms): 111 to 164 s each on 16 vCPUs (Intel Xeon).", "RPBE single point on a slab in our DFT code, with a search for lower electronic states, 2 runs (80 to 84 atoms): 44 to 51 s each on 16 vCPUs (AMD EPYC).", "searches for saddles and their ends with a learned potential, and not DFT (84 atoms): 19 s on one shared H100.", "rev-vdW-DF2 force constants of an adsorbate by finite differences in our DFT code (84 atoms): 760 s on 16 vCPUs (Intel Xeon)."]}